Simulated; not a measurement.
{"formula": "ZrTi2O6", "space_group": "Cm", "property": "Seebeck coefficient against doping and temperature", "of": {"carriers": "holes"}, "method": {"name": "Boltzmann equation at a constant relaxation time, on r²SCAN's bands with spin–orbit coupling", "program": "The DFT code and BoltzTraP2 26.3.1", "known_error": "In our only tests with gaps over 1 eV in r²SCAN, on three oxides and TiCoSb, whose gaps reach 2.2 eV, it fell short of all 14 measured coefficients, typically by a third."}, "notes": ["BoltzTraP2 interpolated the bands from 212 k-points that symmetry leaves distinct, and misses further points near the edges by about 1 meV.", "Each mass is that of one parabolic band with as many holes and the same conductivity or Seebeck coefficient.", "The values without an axis are for grains of all orientations side by side. In so low a symmetry the axes are the conductivity's principal ones, which are found anew at each doping and temperature.", "While one sign of carrier conducts, the coefficient depends on how the relaxation time changes with energy, and not on its length. The second set of values has scattering in proportion to the density of states, which in doped crystals missed measurements by more, nearly always falling short, and sometimes had the wrong sign.", "Doping only moves the Fermi level in the static crystal's bands, which is crude at 10²¹ per cm³. Phonon drag and polarons are left out, and whether the crystal can be so doped or so heated isn't calculated.", "The remaining notes are on the crystal's structure and ground state.", "In a wide-gap oxide of Ti, V, Nb, Ta, Mo or W, the gap in r²SCAN is typically 0 to 15% below the measured edge of absorption, by our tests."], "caution": "Some of these results are doubtful; see the notes after them.", "values": {"net_doping_per_cm3": [1e+18, 1e+19, 1e+20, 1e+21], "seebeck_coefficient_microvolt_per_K": {"300 K": [772, 574, 380, 198], "600 K": [846, 648, 450, 252], "900 K": [880, 682, 484, 286]}, "seebeck_coefficient_with_scattering_by_density_of_states_microvolt_per_K": {"300 K": [597, 399, 208, 69], "600 K": [755, 557, 361, 183], "900 K": [831, 632, 435, 246]}, "seebeck_coefficient_by_axis_microvolt_per_K": {"best conducting": {"300 K": [765, 567, 372, 186], "600 K": [833, 635, 436, 239], "900 K": [868, 670, 472, 274]}, "second": {"300 K": [797, 599, 404, 222], "600 K": [864, 665, 467, 269], "900 K": [890, 692, 494, 295]}, "third": {"300 K": [762, 565, 372, 200], "600 K": [856, 658, 460, 264], "900 K": [895, 697, 499, 302]}}, "conductivity_over_relaxation_time_1e18_per_ohm_m_s": {"300 K": [0.0073, 0.073, 0.71, 6.3], "600 K": [0.005, 0.05, 0.49, 4.7], "900 K": [0.004, 0.04, 0.4, 3.9]}, "conductivity_over_relaxation_time_by_axis_1e18_per_ohm_m_s": {"best conducting": {"300 K": [0.013, 0.13, 1.2, 11], "600 K": [0.0079, 0.079, 0.78, 7.3], "900 K": [0.006, 0.06, 0.6, 5.7]}, "second": {"300 K": [0.0052, 0.052, 0.51, 4.8], "600 K": [0.0042, 0.042, 0.42, 4.1], "900 K": [0.0037, 0.037, 0.37, 3.6]}, "third": {"300 K": [0.004, 0.04, 0.39, 3.3], "600 K": [0.0028, 0.028, 0.28, 2.7], "900 K": [0.0024, 0.024, 0.24, 2.3]}}, "fermi_level_below_the_valence_band_top_eV": {"300 K": [-0.15, -0.09, -0.03, 0.04], "600 K": [-0.38, -0.26, -0.14, -0.02], "900 K": [-0.63, -0.45, -0.27, -0.09]}, "conductivity_mass_in_electron_masses": {"300 K": [3.9, 3.9, 4.0, 4.4], "600 K": [5.7, 5.7, 5.7, 6.0], "900 K": [7.0, 7.0, 7.0, 7.2]}, "seebeck_mass_in_electron_masses": {"300 K": [8.7, 8.7, 8.9, 9.4], "600 K": [7.7, 7.7, 7.7, 7.5], "900 K": [6.7, 6.7, 6.7, 6.5]}, "highest_power_factor_over_relaxation_time_1e10_W_per_m_K2_s": {"300 K": 25, "600 K": 30, "900 K": 32}, "doping_at_that_power_factor_per_cm3": {"300 K": 1e+21, "600 K": 1e+21, "900 K": 1e+21}, "seebeck_coefficient_at_that_power_factor_microvolt_per_K": {"300 K": 198, "600 K": 252, "900 K": 286}, "gap_of_these_bands_eV": 3.44}, "structure": {"cell": {"a": 9.819, "b": 3.653, "c": 6.625, "beta": 118.86}, "sites": [["Zr", "2a", 0, 0, 0], ["Ti", "2a", 0.1547, 0, 0.6007], ["Ti", "2a", 0.7991, 0, 0.3573], ["O", "2a", 0.2382, 0, 0.3471], ["O", "2a", 0.3344, 0, 0.8723], ["O", "2a", 0.6215, 0, 0.0568], ["O", "2a", 0.6812, 0, 0.5496], ["O", "2a", 0.9464, 0, 0.2632], ["O", "2a", 0.9913, 0, 0.6725]], "relaxed_in": "r²SCAN", "starting_structure": "a calculated one from the Alexandria database"}, "ground_state": {"method": "r²SCAN", "program": "dft", "energy_above_hull_meV_per_atom": 45, "magnetic_order": "none"}, "notes_on_the_results": {"notes": ["The bands have a gap of 3.44 eV, against a gap of 3.44 eV without spin–orbit coupling.", "Within 0.3 eV of their top, the valence bands have maxima at Γ (one valley), at a point near k = (0.72, 0.38, 0.13) (2 valleys, 0.04 eV lower), at a point near k = (0, 0.17, 0) (2 valleys, 0.23 eV lower), at a point near k = (0.99, 0.19, 0.01) (2 valleys, in one spin–orbit branch, 0.24 eV lower) and further off at other points. Here k is in the reciprocal axes of the conventional cell. Valleys with a barrier of under 15 meV between them count as one. Where the coupling parts the spins, a valley that is named for a point may lie beside it.", "The highest power factor is sought among the dopings of 10¹⁷ to 10²¹ per cm³ that give the coefficient the carriers' own sign, and leave the Fermi level within 0.5 eV of the gap. At 300, 600 and 900 K it is still rising at one of those limits.", "The remaining notes are on the crystal's structure and ground state.", "Another structure of this formula, one from the Materials Project in space group P1, lies 12 meV per atom below the crystal."]}, "run_times": {"this_property": ["r²SCAN+SOC single point with band energies, 2 runs (9 atoms, 108 k-points): 15 s (bands at 116 k-points) and 21 s (bands at 132 k-points) on 16 vCPUs (AMD EPYC).", "BoltzTraP2, band interpolation and Boltzmann transport (9 atoms, 24 bands, 212 irreducible k-points): 11 s on 4 vCPUs (AMD EPYC).", "BoltzTraP2, band interpolation and search for valleys (9 atoms, 24 bands, 212 irreducible k-points): 5 s on 4 vCPUs (AMD EPYC).", "Together these used 11 vCPU-minutes."]}}